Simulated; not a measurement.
{"material": "amorphous Sb₃₀Te₇₀", "family": "selector and phase-change alloys", "design": {"base": "Te", "second": "Sb", "second_percent": 30, "third": null, "third_percent": 0, "fourth": null, "fourth_percent": 0}, "nominal_atomic_percent": {"Sb": 30.0, "Te": 70.0}, "method": "One cell of this glass, which learned potentials quenched from the melt and DFT then relaxed. One cell's values scatter about the glass's. The melts were cooled under a load, which was chosen to bring six trial glasses near their measured densities. So fast a quench leaves more disorder than a real glass has, and the composition may really crystallise or unmix. The cells were relaxed in r²SCAN+rVV10 at one k-point, without spin, first by VASP and then more tightly by our DFT code, which moved this cell's atoms by up to 0.22 Å. The density, the neighbours, the spectrum and HSE06's levels are our DFT code's, of the cells as it left them. The moduli, the formation energy and any dielectric constant are VASP's, of the cells as VASP had left them. A cell counts as relaxed if no force is over 0.15 eV/Å. A learned potential proposes how the ions follow a strain or a field, and directions in which it slides are pinned. That can leave one cell's modulus a fifth too high. The moduli are Voigt's averages, an upper bound. Neighbours are counted within 0.4 Å of the sum of their covalent radii but not across four-membered rings, and their means are over the atoms. The mean bond length averages each kind of bond's median. The formation energy is from the elements' crystals and molecules, whose runs had their own cutoff and k-meshes, with no correction. The electrons' responses are plain r²SCAN's. The spectrum is our DFT code's, of independent electrons on a 2×2×2 mesh, with the empty bands raised by HSE06's shift. Tauc's line is fitted where α is 100,000 to 400,000 per cm. The index is at 1550 nm, from that spectrum alone. The index leaves out the defects' absorption, below the Tauc gap or under 0.25 eV in r²SCAN. From that cut up to the foot of the range of Tauc's fit, or to 0.2 eV above the cut if that is higher, ε₂ is capped by a curve of Tauc's form, (1 − cut/E)², which is scaled to meet the spectrum there, so that ε₂ falls to zero with no step. That shape is a choice. The cut, and the share of ε₂ that the cap keeps, are the whole glass's. A nearly gapless cell's index can be a fifth from the others'. In plain r²SCAN this cell's gap is 0.64 eV at Γ, but 0.41 eV on the spectrum's mesh, so a gap at Γ overstates its band gap.", "check_against_measurements": {"summary": "Against measurements on chalcogenide films and glasses, this method's mean error, and its root-mean-square error in a change, were: density 3% low and 4% (32 cases, and 1 with no value); Young's modulus 14% low and 20% (32 cases); index 7% high and 11% (18 cases); dielectric constant κ 4% high and 24% (8 cases, and 2 with no value); Tauc gap 22% low and 29% (27 cases). Over amorphous materials of all sorts, they were 1% high and 2% for 50 bond lengths, and 1% high and 13% for 53 coordination numbers. Between like materials the Tauc gap did no better than predicting no change. There were too few cases to judge dielectric constant κ. No formation energy or thermal conductivity was compared. The check didn't have the cap on the spectrum, or our DFT code's relaxation, spectra and levels, so the errors with those are untested.", "properties": {"density": {"bar": "met", "least_change_taken_as_resolved": "10%"}, "Young's modulus": {"bar": "missed, with an error in a change of 20%, against a bar of 13% and 44% for predicting no change", "least_change_taken_as_resolved": "22%"}, "refractive index": {"bar": "missed, with an error in a change of 11%, against a bar of 3.5% and 22% for predicting no change", "least_change_taken_as_resolved": "13%"}, "mean bond length": {"bar": "missed, with an error in a change of 2.7% among films, against a bar of 2% and 22% for predicting no change", "least_change_taken_as_resolved": "4%"}, "mean coordination number": {"bar": "missed, with an error in a change of 13% (15% among films), against a bar of 10% and 69% for predicting no change", "least_change_taken_as_resolved": "17%"}}, "failed": {"Tauc gap, between like materials": "an error in a change of 29%, against a bar of 9% and 24% for predicting no change"}}, "atoms_in_the_cell": {"Sb": 30, "Te": 70}, "density_g_per_cm3": 5.84, "youngs_modulus_gpa": null, "mean_coordination": 2.4, "mean_bond_length_angstrom": 2.866, "formation_energy_ev_per_atom": 0.025, "refractive_index": 4.852, "tauc_gap_ev": 0.718, "bulk_modulus_gpa": null, "shear_modulus_gpa": null, "hse06_gap_between_levels_at_gamma_ev": 0.884, "failures": ["It gave no response to a field. As VASP had left it, its Born charges missed their sum rule by over 0.1 e an atom, as a stalled run's can, and it is left out."], "structure_from_the_learned_potential": {"cubic_cell_side_angstrom": 15.053, "positions_angstrom": {"Sb": [[8.621, 10.425, 2.392], [8.584, 14.537, 4.295], [5.158, 6.551, 9.084], [3.202, 1.404, 0.615], [8.272, 1.334, 9.045], [7.572, 10.277, 6.741], [9.597, 14.003, 0.455], [6.397, 9.981, 10.93], [13.173, 1.831, 4.752], [3.758, 5.6, 2.489], [9.596, 7.841, 9.511], [2.521, 4.103, 10.132], [5.11, 14.117, 7.74], [7.753, 14.565, 11.439], [13.425, 8.782, 10.919], [3.781, 3.748, 6.188], [14.215, 2.219, 8.67], [10.603, 8.164, 5.084], [1.784, 13.119, 2.4], [13.352, 12.823, 9.509], [11.121, 11.7, 12.981], [4.655, 12.134, 13.722], [15.05, 10.105, 7.291], [3.889, 8.034, 5.529], [2.59, 8.919, 0.642], [5.852, 5.271, 14.361], [13.31, 8.605, 14.924], [11.487, 0.859, 12.102], [5.041, 0.759, 11.76], [1.892, 11.1, 10.737]], "Te": [[11.112, 11.198, 1.273], [1.196, 8.591, 9.377], [5.459, 0.125, 14.588], [12.39, 10.331, 8.246], [13.215, 9.132, 3.708], [8.588, 3.454, 4.908], [5.576, 5.867, 4.89], [5.316, 1.691, 8.776], [14.274, 11.367, 12.003], [11.892, 14.02, 6.943], [10.357, 0.913, 2.512], [5.423, 7.635, 1.195], [9.208, 7.622, 2.744], [1.956, 7.885, 3.423], [13.674, 6.294, 8.597], [9.871, 11.092, 5.197], [8.625, 5.564, 14.529], [3.428, 6.523, 11.329], [0.3, 4.065, 0.738], [2.449, 5.901, 7.405], [3.919, 11.442, 1.366], [12.0, 3.487, 13.748], [3.725, 9.532, 12.777], [2.076, 3.321, 3.932], [11.536, 4.68, 11.299], [12.384, 14.315, 14.227], [7.414, 9.693, 14.809], [2.688, 2.626, 12.606], [8.157, 7.478, 6.896], [8.238, 4.06, 7.642], [14.614, 4.254, 4.864], [5.887, 3.508, 11.746], [2.161, 11.852, 4.998], [1.953, 1.711, 7.713], [4.926, 12.04, 5.141], [7.231, 13.311, 2.181], [14.816, 7.27, 12.991], [1.093, 14.496, 14.732], [3.706, 0.015, 3.07], [5.835, 9.65, 4.024], [11.404, 5.073, 4.877], [11.231, 1.457, 8.053], [13.027, 13.504, 2.614], [14.726, 0.165, 6.569], [2.306, 5.733, 14.923], [14.394, 0.498, 10.896], [8.875, 10.608, 9.343], [7.841, 13.681, 7.595], [10.618, 13.416, 10.66], [9.05, 3.478, 1.418], [14.658, 0.782, 2.587], [14.865, 2.662, 13.341], [4.824, 12.664, 10.207], [13.837, 12.133, 4.867], [13.889, 6.86, 2.069], [4.871, 9.34, 8.611], [1.094, 12.775, 8.483], [7.329, 7.164, 11.143], [11.123, 4.992, 8.05], [6.578, 1.492, 4.656], [14.254, 7.609, 5.935], [0.156, 10.575, 0.587], [8.809, 1.111, 13.528], [5.559, 3.411, 1.422], [10.816, 8.801, 12.255], [14.751, 4.577, 10.675], [2.52, 13.638, 12.529], [11.538, 4.709, 1.991], [8.671, 3.644, 11.085], [8.245, 11.998, 13.378]]}}, "structure_relaxed_by_dft": {"cubic_cell_side_angstrom": 15.295, "positions_angstrom": {"Sb": [[8.918, 10.507, 2.136], [8.735, 14.867, 4.345], [5.58, 6.591, 9.319], [2.867, 0.932, 1.171], [7.877, 1.262, 9.511], [7.901, 10.259, 6.858], [9.93, 14.558, 0.452], [6.303, 10.422, 10.858], [13.296, 1.868, 4.763], [3.901, 5.571, 2.427], [9.744, 8.111, 9.853], [2.613, 4.139, 9.999], [5.104, 14.322, 7.516], [7.893, 14.478, 12.124], [13.38, 8.951, 11.249], [3.868, 3.688, 6.063], [13.778, 2.256, 8.719], [11.261, 8.482, 5.344], [1.952, 12.334, 3.329], [13.256, 12.993, 9.507], [11.135, 11.86, 13.394], [4.694, 12.435, 13.706], [0.195, 10.426, 7.239], [4.108, 8.301, 5.352], [3.33, 9.041, 0.554], [4.996, 4.614, 14.04], [13.946, 8.892, 15.105], [11.389, 1.095, 12.264], [4.547, 0.773, 12.451], [1.69, 11.374, 10.846]], "Te": [[11.407, 11.393, 1.059], [1.272, 8.928, 9.38], [5.257, 0.001, 15.178], [12.787, 10.564, 7.999], [13.669, 9.282, 3.694], [8.442, 3.058, 5.313], [5.698, 5.942, 4.836], [5.053, 1.405, 9.048], [14.202, 11.475, 12.245], [12.091, 14.203, 7.007], [10.288, 1.175, 2.566], [6.674, 7.11, 1.173], [9.657, 7.561, 3.153], [2.299, 8.441, 3.174], [14.206, 6.413, 8.757], [10.103, 11.128, 5.098], [8.011, 5.618, 14.285], [3.627, 6.47, 11.353], [0.186, 4.369, 0.775], [2.86, 5.819, 7.642], [4.337, 11.709, 1.064], [12.171, 3.694, 14.07], [4.011, 9.826, 12.575], [2.126, 3.74, 3.877], [11.674, 5.4, 11.934], [12.484, 14.888, 14.413], [7.434, 9.403, 15.076], [2.727, 2.794, 13.19], [8.697, 7.542, 7.134], [8.25, 3.739, 7.989], [14.33, 4.472, 5.001], [6.2, 3.083, 11.873], [3.069, 11.549, 5.843], [2.138, 1.728, 7.527], [5.554, 12.22, 4.524], [7.576, 13.252, 2.309], [14.871, 7.265, 13.028], [1.06, 14.183, 0.17], [3.22, 14.92, 3.69], [6.344, 9.504, 4.113], [11.652, 5.113, 5.593], [11.215, 1.375, 7.853], [13.488, 13.967, 2.525], [14.989, 0.456, 6.709], [2.218, 6.004, 15.137], [14.097, 0.653, 11.069], [9.309, 10.827, 9.393], [7.897, 14.168, 7.892], [10.373, 14.005, 10.909], [8.988, 3.896, 0.984], [14.733, 1.189, 2.461], [14.832, 2.87, 13.749], [4.399, 12.697, 9.8], [14.737, 12.777, 4.654], [14.14, 7.02, 1.969], [5.14, 9.304, 8.535], [0.706, 13.218, 8.837], [7.382, 7.675, 11.417], [11.756, 5.032, 8.415], [6.428, 1.254, 4.6], [15.0, 7.935, 5.779], [0.928, 10.466, 0.219], [8.708, 1.179, 13.975], [5.34, 3.334, 1.296], [10.917, 9.051, 12.799], [15.188, 4.705, 10.719], [2.235, 13.829, 13.007], [11.104, 5.639, 1.607], [9.118, 4.19, 11.726], [8.261, 12.202, 13.81]]}}, "structure_as_vasp_had_left_it": {"cubic_cell_side_angstrom": 15.298, "positions_angstrom": {"Sb": [[8.95, 10.548, 2.192], [8.804, 15.004, 4.407], [5.609, 6.57, 9.305], [2.928, 1.015, 1.161], [7.913, 1.219, 9.542], [7.852, 10.22, 6.832], [9.967, 14.588, 0.511], [6.301, 10.396, 10.888], [13.307, 1.889, 4.749], [3.89, 5.563, 2.43], [9.759, 8.124, 9.833], [2.62, 4.11, 9.983], [5.133, 14.298, 7.491], [7.926, 14.446, 12.161], [13.425, 8.962, 11.197], [3.864, 3.66, 6.06], [13.788, 2.259, 8.718], [11.255, 8.458, 5.355], [1.919, 12.478, 3.159], [13.294, 13.021, 9.509], [11.229, 11.918, 13.388], [4.696, 12.379, 13.772], [0.186, 10.437, 7.231], [4.101, 8.305, 5.345], [3.283, 8.999, 0.566], [4.966, 4.555, 14.051], [13.918, 8.905, 15.077], [11.393, 1.095, 12.242], [4.518, 0.704, 12.445], [1.724, 11.385, 10.84]], "Te": [[11.462, 11.358, 1.116], [1.262, 8.933, 9.382], [5.275, 15.272, 15.171], [12.779, 10.586, 8.006], [13.631, 9.312, 3.686], [8.441, 3.128, 5.4], [5.696, 5.951, 4.836], [5.091, 1.391, 9.028], [14.238, 11.495, 12.222], [12.132, 14.214, 6.981], [10.301, 1.313, 2.573], [6.653, 7.172, 1.163], [9.603, 7.564, 3.172], [2.263, 8.33, 3.183], [14.219, 6.419, 8.742], [10.087, 11.115, 5.083], [7.935, 5.643, 14.309], [3.663, 6.431, 11.358], [0.111, 4.379, 0.786], [2.862, 5.803, 7.64], [4.36, 11.644, 1.151], [12.136, 3.698, 14.005], [3.978, 9.794, 12.584], [2.111, 3.719, 3.866], [11.641, 5.393, 11.844], [12.507, 14.908, 14.401], [7.413, 9.465, 15.045], [2.693, 2.726, 13.196], [8.688, 7.508, 7.114], [8.309, 3.755, 8.114], [14.374, 4.49, 4.977], [6.184, 3.024, 11.901], [3.003, 11.562, 5.702], [2.152, 1.718, 7.537], [5.547, 12.241, 4.571], [7.657, 13.318, 2.402], [14.884, 7.272, 13.015], [1.07, 14.204, 0.255], [3.288, 14.979, 3.676], [6.314, 9.513, 4.062], [11.67, 5.112, 5.571], [11.213, 1.358, 7.867], [13.371, 13.967, 2.537], [14.989, 0.447, 6.697], [2.196, 5.96, 15.149], [14.12, 0.658, 11.078], [9.262, 10.834, 9.355], [7.929, 14.146, 7.876], [10.415, 13.927, 10.936], [8.934, 3.91, 1.01], [14.706, 1.162, 2.431], [14.803, 2.864, 13.738], [4.428, 12.678, 9.786], [14.716, 12.793, 4.618], [14.098, 7.038, 1.957], [5.134, 9.299, 8.552], [0.745, 13.23, 8.813], [7.406, 7.646, 11.407], [11.768, 5.02, 8.404], [6.441, 1.304, 4.661], [14.961, 7.942, 5.779], [0.901, 10.477, 0.231], [8.736, 1.173, 13.993], [5.343, 3.28, 1.323], [10.933, 9.113, 12.717], [15.2, 4.703, 10.711], [2.238, 13.753, 13.081], [11.052, 5.679, 1.591], [9.077, 4.159, 11.704], [8.366, 12.261, 13.953]]}}, "notes_on_the_results": {"why_null": "Values of youngs_modulus_gpa, bulk_modulus_gpa and shear_modulus_gpa that aren't known to be sound are left out."}, "run_times": ["melt and quench on a learned NEP in LAMMPS, and an anneal on PET-MAD-S 1.6, 6 runs (100 atoms): 824 to 1,318 s each on 4 vCPUs (AMD EPYC).", "r²SCAN+rVV10 relaxation in our DFT code, 6 runs (100 atoms): 191 to 348 s each on 8 vCPUs (AMD EPYC, Intel Xeon).", "r²SCAN optical spectrum and HSE06 levels in our DFT code, 6 runs (100 atoms): 181 to 513 s each on 16 vCPUs (AMD EPYC, Intel Xeon)."]}